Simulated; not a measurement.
{"series": "recombinative desorption, as the face changes (reaction: Cl* + H* → HCl(g); crystal: Si; cover of the other sites: H; at neighbouring atoms of two dimers in one row (Si–Cl and Si–H))", "what_changes": "the face", "about": "These values are gathered from the members' own records, and the series may have further members that aren't given here. A pair of members is compared in the methods that have both. The methods disagree on it if two put it in opposite orders, each by more than any stated margin, and it's otherwise too close to tell if one is within that margin. Signs are counted likewise. A percentage is null where the mean size is within the margin. Agreement between methods doesn't show that they're right.", "quantities": [{"quantity": "the reaction energy, in eV", "methods_and_checks": [{"for": ["(001)-2×1"], "about": "Plane-wave PAW DFT on slabs in the DFT code, with no zero-point terms. A learned potential proposed the structures, r²SCAN+rVV10 converged them, and any other method is a single point on those. This sort of step missed our check against measurements. Against 6 measured barriers to the desorption of H₂ from Si, Ge and diamond, and of HCl and HBr from Ge, with zero-point terms added and the lowest of our mechanisms for each, r²SCAN+rVV10 was off by 0.33 eV on average (15% of their mean size), and too high in 4. On the same structures the error was 0.34 eV (15%) in HSE06-D3(BJ), 0.43 eV (19%) in rev-vdW-DF2, 0.49 eV (21%) in RPBE. Of 8 differences over 0.3 eV between those cases, r²SCAN+rVV10 had the right sign in 8, and was off by 0.63 eV (39%) on average. Most of the references rest on desorption peaks with an assumed prefactor, and are uncertain by about 15%. The largest misses, on diamond, are each for one mechanism. RPBE has no dispersion term, so can put a state that dispersion binds, as it does a large adsorbed molecule, far too high. The methods' agreement is therefore also counted without it."}, {"for": ["(001)-2×1 in a cell of four dimers"], "about": "Plane-wave PAW DFT on slabs in the DFT code, with no zero-point terms. A learned potential proposed the structures, r²SCAN+rVV10 converged them, and any other method is a single point on those. This sort of step missed our check against measurements. Against 6 measured barriers to the desorption of H₂ from Si, Ge and diamond, and of HCl and HBr from Ge, with zero-point terms added and the lowest of our mechanisms for each, r²SCAN+rVV10 was off by 0.33 eV on average (15% of their mean size), and too high in 4. On the same structures the error was 0.34 eV (15%) in HSE06-D3(BJ), 0.43 eV (19%) in rev-vdW-DF2, 0.49 eV (21%) in RPBE. Of 8 differences over 0.3 eV between those cases, r²SCAN+rVV10 had the right sign in 8, and was off by 0.63 eV (39%) on average. Most of the references rest on desorption peaks with an assumed prefactor, and are uncertain by about 15%. The largest misses, on diamond, are each for one mechanism. RPBE has no dispersion term, so can put a state that dispersion binds, as it does a large adsorbed molecule, far too high. The methods' agreement is therefore also counted without it. A value “on a cluster” is a hybrid's on the slab, corrected to the named method on a cluster that is cut from it, and so isn't independent of that hybrid's."}], "members": [{"member": "(001)-2×1", "r²SCAN+rVV10": 3.16, "HSE06-D3(BJ)": 3.15, "rev-vdW-DF2": 3.1, "RPBE": 2.75, "ωB97M-V": 3.51}, {"member": "(001)-2×1 in a cell of four dimers", "note": "Its own record lists a doubt.", "r²SCAN+rVV10": 3.16, "HSE06-D3(BJ)": 3.15, "rev-vdW-DF2": 3.1, "RPBE": 2.75}], "agreement": {"margin": 0.03, "all methods but RPBE": {"on_each_member's_sign": {"agree": 2, "disagree": 0}, "on_each_pair's_order": {"agree": 0, "disagree": 0, "too_close_to_tell": 1}}, "all methods": {"on_each_member's_sign": {"agree": 2, "disagree": 0}, "on_each_pair's_order": {"agree": 0, "disagree": 0, "too_close_to_tell": 1}}, "HSE06-D3(BJ) against r²SCAN+rVV10": {"on_each_member's_sign": {"agree": 2, "disagree": 0}, "on_each_pair's_order": {"agree": 0, "disagree": 0, "too_close_to_tell": 1}, "mean_difference": -0.01, "mean_absolute_difference_as_percent_of_the_mean_size": 0.3, "mean_absolute_difference_in_changes_between_members_as_percent_of_their_mean_size": null}, "rev-vdW-DF2 against r²SCAN+rVV10": {"on_each_member's_sign": {"agree": 2, "disagree": 0}, "on_each_pair's_order": {"agree": 0, "disagree": 0, "too_close_to_tell": 1}, "mean_difference": -0.06, "mean_absolute_difference_as_percent_of_the_mean_size": 1.9, "mean_absolute_difference_in_changes_between_members_as_percent_of_their_mean_size": null}, "RPBE against r²SCAN+rVV10": {"on_each_member's_sign": {"agree": 2, "disagree": 0}, "on_each_pair's_order": {"agree": 0, "disagree": 0, "too_close_to_tell": 1}, "mean_difference": -0.41, "mean_absolute_difference_as_percent_of_the_mean_size": 13.0, "mean_absolute_difference_in_changes_between_members_as_percent_of_their_mean_size": null}}}]}